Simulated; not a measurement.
{"formula": "BaGe(BO3)2", "space_group": "R-3", "property": "infrared spectrum", "method": {"name": "r²SCAN, from the harmonic vibrations at Γ and the Born charges", "program": "dft", "known_error": "In our tests of r²SCAN on 200 measured infrared and Raman lines of 41 crystals, half of the frequencies were within 1.6% and nine in ten within 7%, soft ones worst, but no intensity was compared with a measurement."}, "notes": ["By symmetry, the optical modes are 4Ag + 4Eg, seen in Raman spectra alone; and 5Au + 5Eu, seen in infrared spectra alone.", "Only a few kinds of bond are examined in naming a mode's motion, so it may also stretch others.", "The lines are at their harmonic, transverse frequencies. Stability away from Γ wasn't calculated. Intensities are areas, averaged over directions and for a mole of the formula as it's written. A relative one has the largest as 100, and is null where symmetry forbids the line. Brackets give the direction of the field that is absorbed. Only the main shares of the kinetic energy are given.", "The remaining notes are on the crystal's structure and ground state.", "The gap in r²SCAN is typically 20 to 30% too narrow, by our tests."], "structure": {"cell": {"a": 4.852, "c": 17.273}, "sites": [["Ba", "3a", 0, 0, 0], ["Ge", "3b", 0, 0, 0.5], ["B", "6c", 0, 0, 0.2253], ["O", "18f", 0.0193, 0.4318, 0.8974]], "relaxed_in": "r²SCAN", "starting_structure": "a calculated one from the Open Quantum Materials Database"}, "values": {"infrared_active_lines": 10, "strongest_line_cm-1": 1239, "its_intensity_km_per_mol": 5460, "total_intensity_km_per_mol": 8496, "highest_polar_longitudinal_frequency_cm-1": 1390, "lines": [{"frequency_cm-1": 105, "symmetry": "Eu (⊥ c)", "relative_intensity": 3, "raman_active": false, "kinetic_energy": "Ba 57%, O 23%, Ge 16%"}, {"frequency_cm-1": 123, "symmetry": "Au (∥ c)", "relative_intensity": 3, "raman_active": false, "kinetic_energy": "Ba 50%, O 40%"}, {"frequency_cm-1": 169, "symmetry": "Eg", "relative_intensity": null, "raman_active": true, "kinetic_energy": "O 91%", "motion": "shifts BO₃ groups"}, {"frequency_cm-1": 236, "symmetry": "Ag", "relative_intensity": null, "raman_active": true, "kinetic_energy": "O 97%", "motion": "turns BO₃ groups"}, {"frequency_cm-1": 281, "symmetry": "Eu (⊥ c)", "relative_intensity": 10, "raman_active": false, "kinetic_energy": "O 71%, Ge 28%"}, {"frequency_cm-1": 296, "symmetry": "Au (∥ c)", "relative_intensity": 0, "raman_active": false, "kinetic_energy": "O 77%", "motion": "turns BO₃ groups"}, {"frequency_cm-1": 383, "symmetry": "Au (∥ c)", "relative_intensity": 6, "raman_active": false, "kinetic_energy": "Ge 54%, O 29%, B 16%", "motion": "stretches Ge–O"}, {"frequency_cm-1": 389, "symmetry": "Eu (⊥ c)", "relative_intensity": 23, "raman_active": false, "kinetic_energy": "O 64%, Ge 31%", "motion": "stretches Ge–O"}, {"frequency_cm-1": 393, "symmetry": "Eg", "relative_intensity": null, "raman_active": true, "kinetic_energy": "O 93%", "motion": "turns BO₃ groups"}, {"frequency_cm-1": 436, "symmetry": "Ag", "relative_intensity": null, "raman_active": true, "kinetic_energy": "O 70%, B 30%", "motion": "shifts BO₃ groups"}, {"frequency_cm-1": 638, "symmetry": "Eg", "relative_intensity": null, "raman_active": true, "kinetic_energy": "O 92%", "motion": "bends BO₃ groups"}, {"frequency_cm-1": 652, "symmetry": "Eu (⊥ c)", "relative_intensity": 2, "raman_active": false, "kinetic_energy": "O 86%", "motion": "bends BO₃ groups"}, {"frequency_cm-1": 749, "symmetry": "Au (∥ c)", "relative_intensity": 9, "raman_active": false, "kinetic_energy": "B 73%, O 25%", "motion": "bends BO₃ groups"}, {"frequency_cm-1": 763, "symmetry": "Ag", "relative_intensity": null, "raman_active": true, "kinetic_energy": "B 67%, O 33%", "motion": "bends BO₃ groups"}, {"frequency_cm-1": 997, "symmetry": "Au (∥ c)", "relative_intensity": 0, "raman_active": false, "kinetic_energy": "O 99%", "motion": "stretches B–O symmetrically"}, {"frequency_cm-1": 1007, "symmetry": "Ag", "relative_intensity": null, "raman_active": true, "kinetic_energy": "O 100%", "motion": "stretches B–O symmetrically"}, {"frequency_cm-1": 1223, "symmetry": "Eg", "relative_intensity": null, "raman_active": true, "kinetic_energy": "B 76%, O 24%", "motion": "stretches B–O antisymmetrically"}, {"frequency_cm-1": 1239, "symmetry": "Eu (⊥ c)", "relative_intensity": 100, "raman_active": false, "kinetic_energy": "B 73%, O 27%", "motion": "stretches B–O antisymmetrically"}]}, "ground_state": {"method": "r²SCAN", "program": "dft", "energy_above_hull_meV_per_atom": 30, "magnetic_order": "none"}, "notes_on_the_results": {"notes": ["The Born charges, as means over directions and each element's atoms, are 2.77 for Ba, 4.20 for Ge, 2.18 for B and −1.89 for O. A line's dipole needn't follow from the mean Born charges, since their principal values run from 0.63 to 2.95 for B and from −2.77 to −1.16 for O."]}, "run_times": {"this_property": ["r²SCAN DFPT Γ-point phonons, permittivity and Born charges with their ground state (10 atoms, 81 k-points, further k-points of its own for the field's response): 13 s on 16 vCPUs (AMD EPYC)."]}}